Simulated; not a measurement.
{"formula": "LiBaCoF6", "space_group": "P2_1/c", "property": "effective masses", "method": {"name": "r²SCAN+U without spin–orbit coupling or phonons, as the bare bands' conductivity masses, averaged over each edge's carriers at 300 K", "program": "The DFT code and BoltzTraP2 26.3.1"}, "notes": ["A carrier's mass is the harmonic mean over directions.", "The distance to the next band is the least at one k-point, among the states within 0.1 eV of the edge.", "The moments are held in their order, which a real crystal may have lost at 300 K. Another order, even of nearly the same energy, can halve or double a heavy mass.", "Values are capped at 50 mₑ. A heavier mass is only rough, and the interpolation's noise can make it far too light.", "These masses can depend strongly on the U, and with the same U two codes differed by a quarter in one of our tests. Real carriers in such a crystal may hop as small polarons, which are left out.", "Coordinates of k are in the reciprocal axes of the conventional cell.", "The remaining notes are on the crystal's structure and ground state.", "In our tests on five chlorides and bromides, the gap in r²SCAN with a U was up to 1.5 eV too narrow. We have tested no fluoride, whose gap may be several eV too narrow.", "r²SCAN+U can choose the wrong magnetic order, or give one to a crystal that really has none."], "caution": "Some of these results are doubtful; see the notes after them.", "values": {"electron_mass_mₑ": "over 50", "electron_masses_by_direction_mₑ": {"along b": "over 50", "along a": "over 50", "normal to the ab plane": "over 50"}, "electron_density_of_states_mass_mₑ": 41, "effective_density_of_conduction_states_at_300_K_per_cm3": 6.7e+21, "conduction_bottom_at": "zone-boundary point k = (0, 0, 0.5)", "distance_to_the_next_conduction_band_of_its_spin_eV": 0.0, "hole_mass_mₑ": 43, "hole_masses_by_direction_mₑ": {"along b": 32, "at 2° from a": 35, "at 2° from the normal to the ab plane": "over 50"}, "hole_density_of_states_mass_mₑ": 19, "effective_density_of_valence_states_at_300_K_per_cm3": 2.1e+21, "valence_top_at": "zone-boundary point k = (0.5, 0, 0)", "distance_to_the_next_valence_band_of_its_spin_eV": 0.0}, "structure": {"cell": {"a": 5.543, "b": 10.188, "c": 8.36, "beta": 91.28}, "sites": [["Li", "4e", 0.2324, 0.0772, 0.1944], ["Ba", "4e", 0.3126, 0.6996, -0.005], ["Co", "4e", 0.2242, 0.08, 0.768], ["F", "4e", 0.1037, 0.6309, 0.6863], ["F", "4e", 0.1075, 0.6007, 0.2852], ["F", "4e", 0.1423, 0.0999, 0.5519], ["F", "4e", 0.3234, 0.0909, 0.979], ["F", "4e", 0.3785, 0.2457, 0.2494], ["F", "4e", 0.4819, 0.5023, 0.8156]], "relaxed_in": "r²SCAN+U (U = 2.3 eV on Co)", "starting_structure": "a measured one from the Crystallography Open Database"}, "ground_state": {"method": "r²SCAN+U", "program": "dft", "energy_above_hull_meV_per_atom": 2, "magnetic_order": "antiferromagnetic"}, "notes_on_the_results": {"notes": ["The conduction band comes within 0.02 eV of its bottom at the zone-boundary point k = (0.5, 0, 0) too.", "Electrons, whose edge lies at the zone-boundary point k = (0, 0, 0.5): 910 mₑ along b, 2000 along a and 7600 normal to the ab plane, with a harmonic mean of 1700. Their band comes within 0.02 eV of that edge at the zone-boundary point k = (0.5, 0, 0), where the gap counts as direct. Their density-of-states mass, with all bands and valleys, is 41.5 mₑ. At the edge's own wavevector, the next band of its spin lies 0.01 eV higher. Among the states within 0.1 eV of the edge, that vertical distance falls to zero.", "Holes, whose edge lies at the zone-boundary point k = (0.5, 0, 0): 31.6 mₑ along b, 35.3 at 2° from a and 100 at 2° from the normal to the ab plane, with a harmonic mean of 42.9. Their density-of-states mass, with all bands and valleys, is 19.1 mₑ. At the edge's own wavevector, the next band of its spin lies 0.05 eV lower. Among the states within 0.1 eV of the edge, that vertical distance falls to zero.", "A check of the slopes at some points suggests that the interpolation makes the electrons about 8% too heavy."], "on_the_method": {"known_error": "We have no test on magnets or on bands as narrow as its electrons' and holes', whose masses depend strongly on the functional and the U, and whose real carriers often hop as small polarons."}}, "run_times": {"this_property": ["r²SCAN+U single point with band energies, 6 runs (36 atoms, 84 k-points, spin-polarised): from 2.5 min (bands at 42 k-points) to 8.6 min (bands at 160 k-points) on 16 vCPUs (Intel Xeon), summing to 32 min.", "BoltzTraP2, band interpolation and Boltzmann transport (36 atoms, 20 bands, 88 irreducible k-points): 6 s on 4 vCPUs (AMD EPYC).", "Together these used 8.6 vCPU-hours."]}}